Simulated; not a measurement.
{"formula": "Ba3As2S8", "space_group": "R-3m", "property": "refractive index and optical absorption", "method": {"name": "r²SCAN+rVV10 by independent particles, moved to HSE06's gap, without excitons, local fields, phonons or spin–orbit coupling", "program": "dft", "known_error": "In our tests on 54 crystals with direct gaps over 1.2 eV, it missed the refractive index measured below the gap by 3% on average, while Abbe numbers were about a quarter too high, and absorption near the edge was often only half the measured."}, "notes": ["Local fields, which are strong in a molecule or a molecular ion, would lower the index most along its bonds, and can halve the birefringence.", "The onsets share the error of HSE06's gap. In our tests on 150 semiconductors to which it gave 1 to 4 eV, HSE06 missed the measured gap by 0.3 eV on average, and was up to about 1 eV too narrow in ionic ones.", "The remaining notes are on the crystal's structure and ground state.", "The gap in r²SCAN+rVV10 is typically 20 to 30% too narrow, by our tests."], "caution": "Some of these results are doubtful; see the notes after them.", "values": {"refractive_index_at_long_wavelengths": 2.36, "electronic_permittivity": 5.56, "refractive_index_at_589_nm": 2.55, "refractive_index_at_589_nm_by_polarisation": {"across c": 2.63, "along c": 2.4}, "birefringence_at_long_wavelengths": 0.1, "birefringence_at_589_nm": 0.225, "abbe_number": null, "onset_of_direct_absorption_at_1_per_μm_eV": 2.35, "onset_above_band_gap_eV": 0.44, "onset_of_direct_absorption_at_10_per_μm_eV": 3.47, "direct_absorption_at_589_nm_per_μm": 0.0054, "efficiency_of_an_ideal_solar_cell_0.5_μm_thick_by_direct_absorption_percent": 14.1}, "structure": {"cell": {"a": 6.718, "c": 26.252}, "sites": [["Ba", "3a", 0, 0, 0], ["Ba", "6c", 0, 0, 0.2119], ["As", "6c", 0, 0, 0.4095], ["S", "6c", 0, 0, 0.3278], ["S", "18h", 0.1578, 0.8422, 0.1028]], "relaxed_in": "r²SCAN+rVV10", "starting_structure": "a calculated one from the Open Quantum Materials Database"}, "ground_state": {"method": "r²SCAN+rVV10", "program": "dft", "energy_above_hull_meV_per_atom": 42, "magnetic_order": "none"}, "notes_on_the_results": {"notes": ["Every transition is moved up by 0.66 eV, which makes the least direct gap 1.91 eV, as in HSE06. That is also its band gap.", "The transition across r²SCAN+rVV10's least direct gap, at Γ, is forbidden or nearly so: its Kane energy 2|p|²/m is under 0.01 eV. The first transition at that point whose mean Kane energy is 1 eV or more lies 0.25 eV higher.", "Direct absorption that is under 1 per μm, but can still matter in a thick piece, begins at the least direct gap of 1.91 eV.", "Some polarisation reaches 1 per μm at 2.21 eV, and at 2.91 eV all of them do, a spread of 0.69 eV. By axis, it is first reached at 2.21 eV across c and 2.91 eV along c.", "Up to 9 eV, the mean ε₂, smoothed by 0.1 eV, has peaks of 3.3 at 4.1 eV and 9.6 at 7.4 eV.", "Light of 589 nm lies above the direct gap, so the index there is the real part of a complex one, which we haven't tested and which can change fast with the wavelength. The mean index rises by 0.1990 from 656 to 486 nm, for an Abbe number of 7.8, which doesn't count, since the crystal absorbs at or near those wavelengths.", "Sunlight (AM1.5G) offers 16.6 mA/cm² above the band gap of 1.91 eV, of which a film 500 nm thick on a mirror, with no reflection at its front, absorbs 9.6. With only the radiative loss of a perfect absorber with that gap, a film's efficiency would be 14.1%.", "The remaining notes are on the crystal's structure and ground state.", "The crystal lies 42 meV per atom above another structure of this formula, one built by analogy with a form of Ba₃P₂S₈, in space group P2_1/c."]}, "run_times": {"this_property": ["HSE06 single point with band energies (13 atoms, 49 k-points, bands at 3 k-points): 32 s on 16 vCPUs (AMD EPYC).", "r²SCAN+rVV10 single point with independent-particle optics (13 atoms, 108 k-points, 131 bands, k·p interpolation between the k-points): 48 s on 4 vCPUs (AMD EPYC).", "r²SCAN+rVV10 single point with independent-particle optics (13 atoms, 108 k-points, 1 k-point for the optics, 36 empty bands): 30 s on 4 vCPUs (AMD EPYC).", "Together these used 14 vCPU-minutes."]}}